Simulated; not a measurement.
{"formula": "ScWN3", "space_group": "P2_1/m", "property": "lattice thermal conductivity", "of": {"temperature_K": 300}, "method": {"name": "the phonons' Boltzmann equation with three-phonon, four-phonon and isotope scattering, and wave-like tunnelling between branches, on forces from r²SCAN", "program": "The DFT code, phono3py 4.13 and FourPhonon 1.3, with our own scripts for the force constants", "known_error": "In our test of r²SCAN near 300 K on 44 crystals that are bonded in three dimensions, it lay typically 13% above single crystals' measured values and 50% above polycrystals', and one in ten was off by a factor of 2."}, "notes": ["The conductivity is a mean over directions, for the perfect lattice as it is at 0 K, whether or not that survives to this temperature.", "The force constants were fitted to the forces in 142 randomly displaced supercells, with Born charges found by perturbation theory with r²SCAN.", "The strongest bonds set the cubic forces' share, which says little of a loosely held atom.", "The carriers' medians are weighted by the heat that each mode carries, and that of the free path needn't be the product of the other two. These medians follow whichever modes still carry the heat, so more scattering can raise them.", "Branches are counted from the lowest at each wavevector.", "The phonons' mesh has 945 wavevectors, and a listed mode's share of the heat is that of all its equivalent wavevectors together. The modes nearest Γ also stand for the longer waves that the mesh misses, so their shares, and those of the lowest frequencies, depend on the mesh.", "Tunnelling between branches is in the conductivity, and is left out of the shares of the heat and of the medians.", "The grains' walls are taken to scatter every phonon. The values by axis within one grain include tunnelling.", "The crystal is taken as perfectly ordered, and any mixing of its elements on one kind of site, as in a solid solution, would usually lower the conductivity, and greatly if their masses differ widely.", "Wavevectors q are in the reciprocal axes of the conventional cell.", "The values leave out spin–orbit coupling.", "The remaining notes are on the crystal's structure and ground state.", "The gap in r²SCAN is typically 20 to 30% too narrow, by our tests."], "values": {"conductivity_W_per_m_K": 16, "conductivity_by_axis_W_per_m_K": {"a": 14, "b": 21, "c": 13}, "principal_conductivities_W_per_m_K": [12, 14, 21], "isotopically_pure_conductivity_W_per_m_K": 16, "conductivity_in_100_nm_grains_W_per_m_K": 8.1, "conductivity_by_axis_within_one_100_nm_grain_W_per_m_K": {"a": 6.8, "b": 13, "c": 5.2}, "frequency_below_which_heat_is_carried_in_100_nm_grains_cm-1": {"50%": 97, "90%": 247}, "percent_of_heat_by_the_lowest_three_branches_in_100_nm_grains": 61, "lattice_thermal_diffusivity_mm2_per_s": 7.3, "isochoric_heat_capacity_MJ_per_m3_K": 2.14, "heat_carriers": {"median_free_path_nm": 88, "median_speed_km_per_s": 3.1, "median_lifetime_ps": 24, "percent_of_heat_capacity_that_carries_half_the_heat": 1.1}, "frequency_below_which_heat_is_carried_cm-1": {"50%": 61, "90%": 170}, "percent_of_heat_by_frequency_cm-1": {"0 to 50": 40, "50 to 100": 32, "100 to 150": 15, "150 to 200": 6, "200 to 250": 2, "250 to 300": 1, "over 300": 4}, "percent_of_heat_by_branch": {"1": 28, "2": 32, "3": 18, "4": 5, "5": 6, "6": 2, "7 to 30": 9}, "modes_that_carry_the_most_heat": [{"branch": 2, "at": "q = (0, 0, 1/7)", "equivalent_wavevectors": 2, "frequency_cm-1": 24, "speed_km_per_s": 3.7, "lifetime_ps": 450, "percent_of_heat": 4.3}, {"branch": 2, "at": "q = (0, 1/15, 0)", "equivalent_wavevectors": 2, "frequency_cm-1": 26, "speed_km_per_s": 4.0, "lifetime_ps": 200, "percent_of_heat": 2.3}, {"branch": 1, "at": "q = (0, 0, 1/7)", "equivalent_wavevectors": 2, "frequency_cm-1": 17, "speed_km_per_s": 2.7, "lifetime_ps": 440, "percent_of_heat": 2.2}, {"branch": 2, "at": "q = (1/9, 1/15, −1/7)", "equivalent_wavevectors": 4, "frequency_cm-1": 35, "speed_km_per_s": 3.4, "lifetime_ps": 140, "percent_of_heat": 2.1}, {"branch": 1, "at": "q = (1/9, 0, −1/7)", "equivalent_wavevectors": 2, "frequency_cm-1": 22, "speed_km_per_s": 2.9, "lifetime_ps": 300, "percent_of_heat": 2.0}, {"branch": 2, "at": "q = (1/9, 1/15, 0)", "equivalent_wavevectors": 4, "frequency_cm-1": 32, "speed_km_per_s": 3.5, "lifetime_ps": 120, "percent_of_heat": 1.9}, {"branch": 3, "at": "q = (0, 1/15, 0)", "equivalent_wavevectors": 2, "frequency_cm-1": 41, "speed_km_per_s": 6.2, "lifetime_ps": 65, "percent_of_heat": 1.9}, {"branch": 3, "at": "q = (0, 1/15, 1/7)", "equivalent_wavevectors": 4, "frequency_cm-1": 57, "speed_km_per_s": 6.0, "lifetime_ps": 38, "percent_of_heat": 1.7}], "heat_capacity_weighted_anharmonic_linewidth_percent_of_frequency": 1.4, "cubic_forces_at_classical_thermal_displacements_percent_of_harmonic": 13, "four_phonon_percent_of_heat_carrying_phonons_scattering": 3, "tunnelling_percent_of_conductivity": 1}, "structure": {"cell": {"a": 5.319, "b": 3.466, "c": 7.907, "beta": 107.91}, "sites": [["Sc", "2e", 0.0291, 0.25, 0.3276], ["W", "2e", 0.4823, 0.25, 0.8165], ["N", "2e", 0.2062, 0.25, 0.606], ["N", "2e", 0.6291, 0.25, 0.1129], ["N", "2e", 0.783, 0.25, 0.759]], "relaxed_in": "r²SCAN", "starting_structure": "a calculated one from the Open Quantum Materials Database"}, "ground_state": {"method": "r²SCAN", "program": "dft", "energy_above_hull_meV_per_atom": 4, "magnetic_order": "none"}, "notes_on_the_results": {"notes": ["The direction of the lowest principal value lies 24° from the normal to a and b.", "The conductivity would be 3% higher without four-phonon scattering, and 1% lower in the relaxation-time approximation.", "Our own correction for the longest sound waves, which phono3py's mesh samples poorly, gives 14% of the conductivity.", "By the fitted force constants, the lowest optical mode at Γ is 86 cm⁻¹, moving the atoms mostly along a, with 68% of its kinetic energy on W, 19% on N and 13% on Sc; and the lowest mode of the waves that double the cell, at q = (0, 0, 1/2), is 49 cm⁻¹, moving the atoms mostly along a, with 67% of its kinetic energy on W, 17% on Sc and 16% on N. A mode can be low because its atoms are heavy, so these shares needn't show which atom is held most loosely.", "A separate calculation of its harmonic spectrum, by frozen waves, found no imaginary mode at its own wavevectors."]}, "run_times": {"this_property": ["Drawing of randomly displaced supercells: 2 s on 4 vCPUs (AMD EPYC).", "r²SCAN single point, 68 runs: from 7 s (50 atoms, 2×2×2 k-mesh) to 17 s (50 atoms, 18 k-points) on 16 vCPUs (AMD EPYC), summing to 13 min.", "r²SCAN single point, 78 runs: from 9 s (30 atoms, 12 k-points) to 41 s (40 atoms, 12 k-points) on 4 vCPUs, summing to 32 min.", "r²SCAN DFPT permittivity and Born charges with their ground state (10 atoms, 120 k-points, further k-points of its own for the field's response): 16 s on 16 vCPUs (AMD EPYC).", "phono3py and FourPhonon, phonon Boltzmann transport with three-phonon scattering and randomly sampled four-phonon processes, after a fit of force constants to given forces (10 atoms, 945 three-phonon q-points): 5.4 min on 16 vCPUs (AMD EPYC).", "Together these used 7.1 vCPU-hours."]}}